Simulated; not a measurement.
{"formula": "Ca10Pt7Si3", "space_group": "P6_3/mcm", "property": "orbital make-up of the electronic states", "method": {"name": "r²SCAN, with Löwdin's projections of the states", "program": "our DFT code", "known_error": "In our tests on 61 crystals, our DFT code and VASP agreed within 0.05 eV on a centre and 1 point on a share nine times in ten, but another choice of orbitals often changes a share by 10 to 60% of itself, and typically moves a centre by 0.1 eV, or by 0.3 for an early metal's d and 0.7 for a metal's p."}, "notes": ["Our DFT code projects the states on free atoms' orbitals, made orthogonal by Löwdin's method, and our own script averages over energy, so counts and shares are approximate.", "A shell's centre is the mean energy of the middle 80% of its filled states, over all its element's atoms, and its marks are the means around their 10% and 90% points. Its count includes its share of the bonds, so a formally empty shell has one too.", "Energies are from the Fermi level, and states are counted down to −12 eV, or −17 for Si 3p. A shell may have gaps between its marks, so its centre is a mean and needn't be a level. Weight in a distant band can pull a mark far out, and the centre too.", "Densities of states are of both spins, and are converged to about 5%, except beside narrow peaks and in dips. Those at the Fermi level are averaged over about 0.1 eV, so beside a steep edge they take in its tail.", "The rest of the states lies in shells that aren't named, such as most elements' outer s, or in no orbital, as between the atoms. Most metals' empty p shells aren't projected on, so their neighbours' counts and shares take in part of that weight.", "The empty d shell of Ca is projected on for the shares, and not for the counts.", "The d shell of Ca is wide enough to take in part of the neighbours' states, so its weight at the Fermi level can be too high.", "These states are calculated without spin–orbit coupling, which would split Pt 5d."], "values": {"filled_shells": {"Pt 5d": {"electrons_per_atom": 9.4, "centre_eV": -3.29, "lower_mark_eV": -4.4, "upper_mark_eV": -2.5}, "Si 3p": {"electrons_per_atom": 3.5, "centre_eV": -3.04, "lower_mark_eV": -5.3, "upper_mark_eV": -0.4}}, "states_at_the_fermi_level_per_eV_per_atom": 0.19, "mean_states_per_eV_per_atom_in_ranges_from_the_fermi_level": {"−1.5 to 0 eV": 0.42, "−0.3 to 0 eV": 0.42, "0 to 0.3 eV": 0.23, "0 to 1.5 eV": 0.59}, "shares_at_the_fermi_level_percent": {"Ca 3d": 31, "Si 3p": 22, "Pt 5d": 15, "the rest": 32}, "states_at_the_fermi_level_per_eV_per_atom_of_its_element": {"Ca 3d": 0.12, "Pt 5d": 0.08, "Si 3p": 0.28}}, "structure": {"cell": {"a": 8.754, "c": 13.852}, "sites": [["Ca", "4c", "1/3", "2/3", 0.25], ["Ca", "4d", "1/3", "2/3", 0], ["Ca", "12k", 0.2592, 0, 0.1071], ["Pt", "2a", 0, 0, 0.25], ["Pt", "12k", 0.4078, 0, 0.5977], ["Si", "6g", 0.7145, 0, 0.25]], "relaxed_in": "r²SCAN", "starting_structure": "a measured one from the Crystallography Open Database"}, "ground_state": {"method": "r²SCAN", "program": "our DFT code", "energy_above_hull_meV_per_atom": 0, "magnetic_order": "none"}, "notes_on_the_results": {"notes": ["Within 1.5 eV of the Fermi level the density of states, per eV and atom and averaged over about 0.1 eV, is highest (1.01) at the upper end of that range. Within 1.5 eV of the Fermi level it is lowest (0.17) at +0.05 eV."]}, "run_times": {"this_property": ["Our DFT code, r²SCAN single point with density of states, 2 runs (40 atoms, 75 k-points, 405-point k-mesh for the density of states): 96 to 98 s each on 16 vCPUs (AMD EPYC).", "Of these, the runs added for the analysis of the shells (methods run: r²SCAN) used 26 vCPU-minutes.", "Of these, the runs added for the analysis of the Fermi level (methods run: r²SCAN) used 26 vCPU-minutes.", "A calculation may also rest on runs that weren't added for it."]}}